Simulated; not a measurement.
{"formula": "HfZrCuIn", "space_group": "P4mm", "property": "orbital make-up of the electronic states", "method": {"name": "r²SCAN, with Löwdin's projections of the states", "program": "our DFT code", "known_error": "In our tests on 61 crystals, our DFT code and VASP agreed within 0.05 eV on a centre and 1 point on a share nine times in ten, but another choice of orbitals often changes a share by 10 to 60% of itself, and typically moves a centre by 0.1 eV, or by 0.3 for an early metal's d and 0.7 for a metal's p."}, "notes": ["Our DFT code projects the states on free atoms' orbitals, made orthogonal by Löwdin's method, and our own script averages over energy, so counts and shares are approximate.", "A shell's centre is the mean energy of the middle 80% of its filled states, over all its element's atoms, and its marks are the means around their 10% and 90% points. Its count includes its share of the bonds, so a formally empty shell has one too.", "Energies are from the Fermi level, and states are counted down to −12 eV, or −17 for Hf 5d, Zr 4d, In 5s and In 5p. A shell may have gaps between its marks, so its centre is a mean and needn't be a level. Weight in a distant band can pull a mark far out, and the centre too.", "Densities of states are of both spins, and are converged to about 5%, except beside narrow peaks and in dips. Those at the Fermi level are averaged over about 0.1 eV, so beside a steep edge they take in its tail.", "The rest of the states lies in shells that aren't named, such as most elements' outer s, or in no orbital, as between the atoms. Most metals' empty p shells aren't projected on, so their neighbours' counts and shares take in part of that weight.", "These states are calculated without spin–orbit coupling, which would split Hf 5d and In 5p."], "values": {"filled_shells": {"Hf 5d": {"electrons_per_atom": 3.2, "centre_eV": -2.0, "lower_mark_eV": -4.9, "upper_mark_eV": -0.3}, "Zr 4d": {"electrons_per_atom": 3.2, "centre_eV": -1.73, "lower_mark_eV": -4.5, "upper_mark_eV": -0.3}, "Cu 3d": {"electrons_per_atom": 9.6, "centre_eV": -3.48, "lower_mark_eV": -4.0, "upper_mark_eV": -2.5}, "In 5s": {"electrons_per_atom": 1.0, "centre_eV": -6.28, "lower_mark_eV": -8.8, "upper_mark_eV": -3.0}, "In 5p": {"electrons_per_atom": 2.3, "centre_eV": -3.0, "lower_mark_eV": -6.9, "upper_mark_eV": -0.9}}, "states_at_the_fermi_level_per_eV_per_atom": 0.63, "mean_states_per_eV_per_atom_in_ranges_from_the_fermi_level": {"−1.5 to 0 eV": 0.75, "−0.3 to 0 eV": 0.61, "0 to 0.3 eV": 0.68, "0 to 1.5 eV": 0.62}, "shares_at_the_fermi_level_percent": {"Hf 5d": 41, "Zr 4d": 39, "In 5p": 6, "Cu 3d": 5, "the rest": 9}, "states_at_the_fermi_level_per_eV_per_atom_of_its_element": {"Hf 5d": 1.02, "Zr 4d": 0.98, "Cu 3d": 0.11, "In 5s": 0.009, "In 5p": 0.14}}, "structure": {"cell": {"a": 3.108, "c": 7.951}, "sites": [["Hf", "1a", 0, 0, 0], ["Zr", "1a", 0, 0, 0.443], ["Cu", "1b", 0.5, 0.5, 0.2145], ["In", "1b", 0.5, 0.5, 0.7231]], "relaxed_in": "r²SCAN", "starting_structure": "a calculated one from the Alexandria database"}, "ground_state": {"method": "r²SCAN", "program": "our DFT code", "energy_above_hull_meV_per_atom": 103, "magnetic_order": "none"}, "notes_on_the_results": {"notes": ["Within 1.5 eV of the Fermi level the density of states, per eV and atom and averaged over about 0.1 eV, is highest (1.12) at −0.50 eV. It stays above half of that from −1.13 to +0.78 eV. Within 1.5 eV of the Fermi level it is lowest (0.38) at +1.25 eV."]}, "run_times": {"this_property": ["Our DFT code, r²SCAN single point with density of states (4 atoms, 605 k-points, 3,969-point k-mesh for the density of states): 42 s on 4 vCPUs (AMD EPYC)."]}}